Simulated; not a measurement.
{"formula": "Sr2Zn4AlSi3", "space_group": "P-4m2", "property": "relaxed structure and formation energy", "method": {"name": "r²SCAN", "program": "dft", "known_error": "On alloys and other crystals with few anions or none in our tests, it missed measured formation enthalpies by 0.05 eV per atom and volumes by 1.5% on average. Its competing phases and elements may have used any of our builds. Put on one zero, their energies agreed within 0.13 meV per atom in nine of ten, but about one magnetic run in fifty ended in another state."}, "notes": ["A learned potential took the relaxation's first steps, and DFT finished it. No distortion of lower symmetry was looked for, except any that an order of spins or orbitals brings, so the crystal may be unstable against one.", "The hull is built from a list of measured and predicted phases of these elements, in the same method. Most of those were relaxed by a learned potential and then loosely by DFT, which in a few left the potential's cell as it was.", "The states at the Fermi level are averaged over about 0.1 eV.", "A label such as Zn1 counts that element's sites, in the structure's order.", "The formation energy is relative to fcc Sr (ferromagnetic in r²SCAN, unlike the real metal; the moments lower that metal by about 8 meV per Sr atom), hcp Zn, fcc Al and diamond Si.", "Our list of phases has no other structure of this formula, so none was compared."], "values": {"formation_energy_eV_per_atom": -0.346, "energy_above_hull_meV_per_atom": 17, "cohesive_energy_eV_per_atom": 3.05, "band_gap_eV": 0.0, "states_at_fermi_level_per_eV_per_atom": 0.21, "unenhanced_sommerfeld_coefficient_mJ_per_K2_per_mol_of_atoms": 0.51, "density_g_per_cm3": 4.73, "volume_Å3_per_atom": 19.22, "magnetic_order": "none", "dimensions_of_bonding": 3, "is_polar": false, "nearest_neighbours_Å": {"Zn–Si": 2.46, "Zn–Al": 2.59, "Sr–Si": 3.22}, "neighbours": {"Sr": "6 Si (4 at 3.22 and 2 at 3.47 Å), 8 Zn (4 at 3.25 and 4 at 3.36 Å) and 2 Al at 3.47 Å [1 more Si at 4.02 Å]", "Zn1 and Zn2": "4 Si at 2.54 Å, 4 Zn at 3.00 Å and 4 Sr at 3.36 Å", "Zn3": "3 Si (1 at 2.46 and 2 at 2.59 Å), 2 Al at 2.59 Å and 4 Sr at 3.25 Å", "Al": "4 Zn at 2.59 Å, 4 Si at 3.00 Å and 4 Sr at 3.47 Å [distorted cuboctahedron]", "Si1": "4 Zn at 2.59 Å, 4 Al at 3.00 Å and 4 Sr at 3.47 Å [distorted cuboctahedron]", "Si2": "5 Zn (1 at 2.46 and 4 at 2.54 Å) and 4 Sr at 3.22 Å"}, "lowest_mixture_of_other_formulas": [{"formula": "Sr4Zn51", "space_group": "R-3", "share_of_atoms": 0.28, "formation_energy_eV_per_atom": -0.219, "structure_is_from": "the Materials Project"}, {"formula": "Sr3Zn2Si4", "space_group": "C2/m", "share_of_atoms": 0.267, "formation_energy_eV_per_atom": -0.518, "structure_is_from": "Alexandria"}, {"formula": "SrAl2Si2", "space_group": "P-3m1", "share_of_atoms": 0.25, "formation_energy_eV_per_atom": -0.357, "structure_is_from": "the Materials Project"}, {"formula": "SrZn2Si2", "space_group": "I4/mmm", "share_of_atoms": 0.203, "formation_energy_eV_per_atom": -0.361, "structure_is_by_analogy": true}], "energy_above_that_mixture_meV_per_atom": 17}, "structure": {"cell": {"a": 4.236, "c": 10.713}, "sites": [["Sr", "2g", 0, 0.5, 0.2431], ["Zn", "1a", 0, 0, 0], ["Zn", "1b", 0.5, 0.5, 0], ["Zn", "2g", 0, 0.5, 0.6387], ["Al", "1c", 0.5, 0.5, 0.5], ["Si", "1d", 0, 0, 0.5], ["Si", "2g", 0, 0.5, 0.8683]], "relaxed_in": "r²SCAN", "before_relaxation": {"source": "a calculated one from the Alexandria database", "space_group": "P-4m2", "cell": {"a": 4.269, "c": 10.779}, "sites": [["Sr", "2g", 0, 0.5, 0.2441], ["Zn", "1a", 0, 0, 0], ["Zn", "1b", 0.5, 0.5, 0], ["Zn", "2g", 0, 0.5, 0.6379], ["Al", "1c", 0.5, 0.5, 0.5], ["Si", "1d", 0, 0, 0.5], ["Si", "2g", 0, 0.5, 0.8679]]}}, "notes_on_the_results": {"notes": ["No lower state came from starting with parallel spins."]}, "run_times": {"relaxation_and_ground_state": ["The learned potential PET-MAD, first guess at the structure, which DFT may not use (10 atoms): 13 s on 4 vCPUs (AMD EPYC).", "r²SCAN single point, 5 runs (10 atoms): from 10 s (196 k-points, light settings) to 29 s (64 k-points, spin-polarised) on 4 vCPUs, summing to 86 s.", "r²SCAN relaxation (10 atoms, 196 k-points, 5 steps): 22 s on 4 vCPUs (AMD EPYC).", "r²SCAN relaxation (10 atoms, 432 k-points, 5 steps): 12 s on 16 vCPUs (AMD EPYC).", "r²SCAN single point with band energies (10 atoms, 256 k-points, bands at 115 k-points): 14 s on 16 vCPUs (AMD EPYC).", "Together these used 15 vCPU-minutes."]}}